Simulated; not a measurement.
{"formula": "BaAgScS3", "space_group": "Pnma", "property": "Bader charges", "method": {"name": "r²SCAN, with Bader's analysis of the density", "program": "our DFT code", "known_error": "In our tests on over 100 crystals, our DFT code's and VASP's mean charges of an element differed by 0.01 e in the median, and by about 0.3 e at most, in perchlorates, where our DFT code's match a calculation with all the electrons."}, "notes": ["Sites are numbered by element in the order of the structure's list, and are given only where an element's atoms differ by 0.05 e or more.", "A Bader charge is not an oxidation state: in a salt it's usually smaller, and in an alloy it also counts how the atoms share the space.", "Our own script averages the atoms' charges, and gives any maximum of the density on a bond between two like atoms of a non-metal or metalloid to those atoms.", "The remaining notes are on the crystal's structure and ground state.", "r²SCAN puts Cu's and Ag's filled d levels too high, so such a compound's gap is typically 0.6 to 1.1 eV too narrow, and can close."], "values": {"mean_charges_e": {"Ag": 0.25, "Ba": 1.49, "Sc": 1.88, "S": -1.21}, "charges_of_unlike_sites_e": {"S1": -1.05, "S2": -1.25, "S3": -1.32}, "mean_basin_volumes_Å3": {"Ag": 18.1, "Ba": 26.1, "Sc": 10.4, "S": 28.2}}, "structure": {"cell": {"a": 13.721, "b": 4.006, "c": 10.132}, "sites": [["Ag", "4c", 0.0047, 0.25, 0.0959], ["Ba", "4c", 0.2651, 0.25, 0.5464], ["Sc", "4c", 0.4837, 0.25, 0.838], ["S", "4c", 0.1073, 0.25, 0.8612], ["S", "4c", 0.136, 0.25, 0.2666], ["S", "4c", 0.4097, 0.25, 0.0684]], "relaxed_in": "r²SCAN", "starting_structure": "a calculated one from the Open Quantum Materials Database"}, "ground_state": {"method": "r²SCAN", "program": "our DFT code", "energy_above_hull_meV_per_atom": 22, "magnetic_order": "none"}, "run_times": {"this_property": ["Our DFT code, r²SCAN single point with Bader charges (24 atoms, 72 k-points): 16 s on 16 vCPUs (AMD EPYC)."]}}